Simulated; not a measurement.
{"formula": "K2SrCuCl5", "space_group": "Cmc2_1", "property": "refractive index and optical absorption", "method": {"name": "r²SCAN+rVV10 by independent particles, moved to HSE06's gap, without excitons, local fields, phonons or spin–orbit coupling", "program": "dft", "known_error": "In our tests on 54 crystals with direct gaps over 1.2 eV, it missed the refractive index measured below the gap by 3% on average, while Abbe numbers were about a quarter too high, and absorption near the edge was often only half the measured."}, "notes": ["The onsets rest on HSE06's gap, which is too narrow in such halides, and leave out excitons, which lower a real edge and so take back part of that error. In our tests on five, that gap lay from 1.5 eV under the measured edge of absorption to 0.3 above it.", "The remaining notes are on the crystal's structure and ground state.", "r²SCAN binds monovalent Cu in halides too weakly against divalent Cu and the metal, by 0.3 to 0.5 eV for each Cu atom in our tests against measurement. So it makes the real CuCl, CuBr and CuI unstable, and halides with less Cu too stable.", "r²SCAN+rVV10 puts Cu's and Ag's filled d levels too high, so such a compound's gap is typically 1 to 2 eV too narrow, and can close."], "values": {"refractive_index_at_long_wavelengths": 1.67, "electronic_permittivity": 2.8, "refractive_index_at_589_nm": 1.7, "refractive_index_at_589_nm_by_polarisation": {"along a": 1.72, "along b": 1.69, "along c": 1.68}, "birefringence_at_long_wavelengths": 0.028, "birefringence_at_589_nm": 0.033, "abbe_number": 41, "onset_of_direct_absorption_at_1_per_μm_eV": 4.18, "onset_above_band_gap_eV": 0.13, "onset_of_direct_absorption_at_10_per_μm_eV": 5.87, "direct_absorption_at_589_nm_per_μm": 0, "efficiency_of_an_ideal_solar_cell_0.5_μm_thick_by_direct_absorption_percent": 0.0}, "structure": {"cell": {"a": 4.144, "b": 17.833, "c": 12.85}, "sites": [["K", "4a", 0, 0.109, 0], ["K", "4a", 0, 0.1217, 0.344], ["Sr", "4a", 0, 0.1892, 0.656], ["Cu", "4a", 0, 0.4546, 0.2659], ["Cl", "4a", 0, 0.0284, 0.6831], ["Cl", "4a", 0, 0.2955, 0.0034], ["Cl", "4a", 0, 0.3197, 0.3131], ["Cl", "4a", 0, 0.3468, 0.6713], ["Cl", "4a", 0, 0.4923, 0.9264]], "relaxed_in": "r²SCAN+rVV10", "starting_structure": "a calculated one from the Alexandria database"}, "ground_state": {"method": "r²SCAN+rVV10", "program": "dft", "energy_above_hull_meV_per_atom": 33, "magnetic_order": "none"}, "notes_on_the_results": {"notes": ["Every transition is moved up by 1.40 eV, which makes the least direct gap 4.06 eV, as in HSE06. That is also its band gap, to within 0.02 eV.", "The transition across r²SCAN+rVV10's least direct gap, at Γ, is weak: its Kane energy 2|p|²/m is 0.14 eV, as a mean over polarisations (0.00 along a, 0.00 along b and 0.43 along c). The first transition at that point whose mean Kane energy is 1 eV or more lies 2.80 eV higher.", "Some polarisation reaches 1 per μm at 4.14 eV, and at 4.82 eV all of them do, a spread of 0.68 eV. By axis, it is first reached at 4.14 eV along a, 4.82 eV along b and 4.28 eV along c.", "Up to 11 eV, the mean ε₂, smoothed by 0.1 eV, has peaks of 0.35 at 4.8 eV and 0.76 at 6.0 eV."]}, "run_times": {"this_property": ["HSE06 single point with band energies (18 atoms, 24 k-points, bands at 3 k-points): 67 s on 16 vCPUs (Intel Xeon).", "r²SCAN+rVV10 single point with independent-particle optics (18 atoms, 40 k-points, 20-point k-mesh for the optics, 178 bands, k·p interpolation between the k-points): 2.5 min on 4 vCPUs (Intel Xeon).", "r²SCAN+rVV10 single point with independent-particle optics (18 atoms, 40 k-points, 1 k-point for the optics, 48 empty bands): 91 s on 4 vCPUs (Intel Xeon).", "Together these used 34 vCPU-minutes."]}}